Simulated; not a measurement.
{"formula": "Pd3GaO6", "space_group": "Cmmm", "property": "Bader charges", "method": {"name": "r²SCAN, with Bader's analysis of the density", "program": "our DFT code", "known_error": "In our tests on over 100 crystals, our DFT code's and VASP's mean charges of an element differed by 0.01 e in the median, and by about 0.3 e at most, in perchlorates, where our DFT code's match a calculation with all the electrons."}, "notes": ["Sites are numbered by element in the order of the structure's list, and are given only where an element's atoms differ by 0.05 e or more.", "A Bader charge is not an oxidation state: in a salt it's usually smaller, and in an alloy it also counts how the atoms share the space.", "Our own script averages the atoms' charges, and gives any maximum of the density on a bond between two like atoms of a non-metal or metalloid to those atoms.", "Electrons between the atoms, as in an electride, count as an atom's unless the density has a maximum there.", "The remaining notes are on the crystal's structure and ground state.", "Without a U, r²SCAN can turn an insulating oxide or halide with moments into a metal.", "r²SCAN can give a metal moments that are too large, or that the real one lacks, and can choose the wrong order."], "structure": {"cell": {"a": 7.238, "b": 9.895, "c": 3.088}, "sites": [["Pd", "2a", 0, 0, 0], ["Pd", "4f", 0.25, 0.25, 0.5], ["Ga", "2b", 0.5, 0, 0], ["O", "4j", 0, 0.3677, 0.5], ["O", "8p", 0.2093, 0.1246, 0]], "relaxed_in": "r²SCAN", "starting_structure": "a calculated one from the Alexandria database"}, "values": {"mean_charges_e": {"Pd": 1.24, "Ga": 1.92, "O": -0.94}, "charges_of_unlike_sites_e": {"Pd1": 1.0, "Pd2": 1.37, "O1": -1.04, "O2": -0.89}, "mean_basin_volumes_Å3": {"Pd": 13.1, "Ga": 8.2, "O": 10.5}}, "ground_state": {"method": "r²SCAN", "program": "our DFT code", "energy_above_hull_meV_per_atom": 77, "magnetic_order": "antiferromagnetic"}, "run_times": {"this_property": ["Our DFT code, r²SCAN single point with Bader charges (20 atoms, 384 k-points, spin-polarised): 62 s on 16 vCPUs (AMD EPYC)."]}}